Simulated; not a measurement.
{"formula": "Ti6NbIr5", "space_group": "Cmmm", "property": "Mössbauer parameters", "of": {"nucleus": "193Ir"}, "method": {"name": "r²SCAN", "program": "dft", "known_error": "These runs use's own PAW data, which differ from the ground state's."}, "notes": ["Spin–orbit coupling is left out, which can move the gradients at and beside Ir. In our tests it moved some heavy elements' by next to nothing, and Bi's in Bi₂Se₃ by over half."], "caution": "Some of these results are doubtful; see the notes after them.", "structure": {"cell": {"a": 4.331, "b": 12.996, "c": 6.433}, "sites": [["Ti", "4k", 0, 0, 0.2478], ["Ti", "8n", 0, 0.3333, 0.2471], ["Nb", "2b", 0.5, 0, 0], ["Ir", "2c", 0.5, 0, 0.5], ["Ir", "4i", 0, 0.1696, 0], ["Ir", "4j", 0, 0.1671, 0.5]], "relaxed_in": "r²SCAN", "starting_structure": "a calculated one from the Alexandria database"}, "values": {"sites": {"Ir1": {"isomer_shift_mm_per_s": 1.24, "quadrupole_splitting_mm_per_s": -3.68, "Vzz_1e21_V_per_m2": -23.8, "asymmetry": 0.04, "Vzz_axis": "along c"}, "Ir2": {"isomer_shift_mm_per_s": 1.65, "quadrupole_splitting_mm_per_s": 3.53, "Vzz_1e21_V_per_m2": 22.9, "asymmetry": 0, "Vzz_axis": "along c"}, "Ir3": {"isomer_shift_mm_per_s": 1.16, "quadrupole_splitting_mm_per_s": 0.32, "Vzz_1e21_V_per_m2": 2.06, "asymmetry": 0.14, "Vzz_axis": "along c"}}, "mean_isomer_shift_mm_per_s": 1.37}, "ground_state": {"method": "r²SCAN", "program": "dft", "energy_above_hull_meV_per_atom": 10, "magnetic_order": "none"}, "notes_on_the_results": {"notes": ["The parameters are for atoms at rest. Velocities are for the γ ray of 73 keV. The splitting has the sign of eQVzz, for the ground level's tabulated quadrupole moment Q of +751 mb (Stone, IAEA, INDC(NDS)-0833, 2021). A site's number counts its element's sites in the structure's order.", "At Ir3, a coarser mesh of k-points changes the quadrupole splitting by 0.07 mm/s.", "By Löwdin's projections in the DFT code, Ir1's d orbitals hold 7.96 electrons, and dxy + dx²−y² − (dxz + dyz)/2 − dz² is −0.02, with z along the axis of Vzz; Ir2's d orbitals hold 7.96 electrons, and dxy + dx²−y² − (dxz + dyz)/2 − dz² is −0.06, with z along the axis of Vzz; Ir3's d orbitals hold 8.04 electrons, and dxy + dx²−y² − (dxz + dyz)/2 − dz² is −0.08, with z along the axis of Vzz. These counts move charge from anions to cations, so they compare only between sites with like neighbours, and to about 0.03 electron. A positive imbalance makes Vzz more positive, but uneven p orbitals, which aren't counted, often outweigh it.", "The isomer shift is against Ir metal, from the density at the nucleus by a straight line that is fitted to the measured shifts of 7 sites. So few sites make the known error itself unsure, and five of them are complex ions, which we calculated in salts of our own choice.", "The remaining notes are on the crystal's structure and ground state.", "The crystal lies 10 meV per atom above another structure of this formula, one built by analogy with a form of Ti₆NbRh₅, in space group Immm."]}, "run_times": {"this_property": ["r²SCAN single point with electric field gradients (12 atoms, 1,050 k-points): 1.9 min on 4 vCPUs (Intel Xeon).", "r²SCAN single point with electric field gradients on a coarser k-mesh as a check (12 atoms, 480 k-points): 31 s on 4 vCPUs (Intel Xeon).", "r²SCAN single point (12 atoms, 480 k-points): 67 s on 4 vCPUs (Intel Xeon).", "Together these used 14 vCPU-minutes."]}}